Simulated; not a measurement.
{"material": "amorphous SiO₂/largely crystalline HfO₂ with an oxide layer of 50% B and 50% Mg", "family": "dipole layers between amorphous silica and largely crystalline hafnia", "design": {"dopant": "Mg", "codopant": "B", "share": 50}, "added_cations_1e14_per_cm2": {"B": 3.63, "Mg": 3.63}, "method": "Learned potentials made this structure. NEP89 quenched the two films, and PET-MAD relaxed them, and then, with every mass set to 25 u, melted the middle of the stack at 5000 K, held it at 3200 K for 4.5 ps, cooled it to 1400 K in 9 ps and then to 100 K, and relaxed it. r²SCAN at 500 eV (PAW, Γ point, dipole correction) then relaxed it for up to 12 steps, towards 0.12 eV/Å. Atoms tagged 0 stayed where the potentials put them, and those tagged 2 moved as one body. The undoped stacks' and crystalline oxides' values were calculated beforehand in the DFT code, with the same PAW files. A threshold shift is the vacuum step of a blank, which is the same stack with a layer of HfO₂, less this stack's.", "check_against_measurements": "This method missed its check: for six elements, differences between mean shifts were 0.32 V off, where 0.25 was allowed and predicting no change gives 0.44. That supports a large change's direction, and not its size. The other quantities are unchecked.", "limits": "There is no silicon channel, gate metal or fixed charge, and the layer was put at the interface by hand. The potentials have no explicit long-range electrostatics. PET-MAD's energies favour large dipoles more than r²SCAN's do, so it probably exaggerates differences between layers. The slab's free faces can set its gap. The melt's height is fixed by an assumed volume for each oxide, which the added thickness mostly repeats.", "note": "This is one small glass. Its step scatters from glass to glass by 0.6 to 1.2 V, depending on the layer, so only the mean of many is a prediction. A state's shares are as the DFT code divides it among the atoms, and another division would give other shares.", "zero_of_the_shifts": "The blank only adds HfO₂ to HfO₂, which should shift nothing, yet its vacuum step lies 0.26 ± 0.05 V from that of the stack with no layer, for an unknown cause. So the zero of these shifts is unsure by about that much, and those from the blank were mostly more negative than the measured ones. This layer's mean shift is negative from the blank and positive from the stack with no layer, so the calculation doesn't show which way it moves a threshold.", "threshold_shift_of_all_cells_V": {"mean": -0.23, "standard_error": 0.079, "cells": 127, "mean_from_the_stack_with_no_layer": 0.039}, "r2SCAN": {"vacuum_step_hafnia_less_silica_eV": 0.048, "slab_gap_eV": 4.087, "highest_filled_state_shares": {"Si": 0.0, "O": 0.96, "Hf": 0.02, "Mg": 0.01, "B": 0.01}, "lowest_empty_state_shares": {"Si": 0.0, "O": 0.39, "Hf": 0.59, "Mg": 0.0, "B": 0.01}, "threshold_shift_V": -0.444, "largest_force_left_eV_per_angstrom": 0.106, "dopants": {"B": {"effective_coordination_number": 2.92, "oxygen_bond_angstrom": 1.365, "share_of_its_oxygens_on_Si": 0.08, "share_of_its_oxygens_on_Hf": 0.92}, "Mg": {"effective_coordination_number": 4.49, "oxygen_bond_angstrom": 2.03, "share_of_its_oxygens_on_Si": 0.47, "share_of_its_oxygens_on_Hf": 0.84}}, "Si_O_Si_bridges": 42, "oxygens_on_one_Si": 12, "O_O_bonds": 0}, "structure_from_the_learned_potentials": {"cell_angstrom": [10.5, 10.5, 29.0], "elements": "Si O O Si Si Si Si O O Si Si O Si O O O O O O Si O O Si O O O O Si O Si O Si O O O O O O Si O O O Si O Si O Si Si O Si O Si Si O O Si O O O O O O O Si O Si O O O O O O O O O O Hf O O O O O O Hf Hf O Hf Hf Hf Hf O Hf O O Hf Hf Hf O O O O O O Hf Hf O O O O O O O Hf O O Hf O O O O O Hf O Hf O O O O O O O Hf O Hf O Hf Hf O O O Hf O Hf Hf O O O Mg O B B B Mg O O Mg O Mg O O O B", "tags": "111001111100101010001101100110101000101010111000011100101001101101110101111211211211111112111211211121221121112122111221211122121221121121112211111111111111111111", "positions_angstrom": [[3.635, 8.958, 13.799], [7.804, 1.823, 13.252], [4.166, 7.554, 10.153], [3.596, 3.694, 6.476], [5.059, 10.08, 8.295], [7.379, 1.711, 11.697], [3.52, 5.891, 13.804], [10.185, 0.304, 14.72], [8.212, 0.501, 11.08], [10.117, 9.577, 13.664], [6.963, 6.134, 8.063], [6.933, 4.547, 8.353], [9.436, 9.984, 10.894], [4.485, 0.013, 5.085], [10.076, 5.731, 13.316], [4.47, 0.942, 7.599], [3.76, 9.122, 12.211], [0.477, 1.61, 7.742], [4.698, 9.013, 7.148], [1.615, 8.083, 6.934], [2.237, 5.88, 10.352], [10.314, 5.811, 9.22], [4.222, 6.594, 6.428], [7.702, 3.103, 10.808], [4.781, 5.022, 10.069], [10.227, 4.294, 7.085], [6.672, 10.283, 8.462], [4.646, 8.91, 10.88], [4.982, 9.599, 14.52], [5.058, 1.201, 6.082], [0.353, 3.186, 13.766], [3.952, 9.093, 5.684], [10.179, 10.485, 9.578], [4.401, 7.62, 5.148], [2.312, 8.982, 5.725], [0.42, 6.954, 6.862], [0.208, 8.169, 14.183], [8.428, 6.353, 7.36], [4.434, 3.5, 9.56], [5.656, 6.439, 7.171], [0.002, 9.981, 12.124], [4.059, 3.789, 8.023], [4.689, 2.37, 12.211], [3.75, 2.866, 10.917], [7.175, 3.2, 9.248], [4.502, 2.638, 5.631], [7.608, 0.792, 7.563], [0.862, 3.185, 7.56], [8.03, 2.126, 8.434], [7.391, 7.745, 10.807], [3.155, 7.447, 14.241], [0.949, 4.944, 10.02], [9.959, 5.845, 7.601], [2.048, 3.235, 6.459], [8.814, 8.492, 10.669], [10.395, 0.1, 7.996], [6.975, 7.001, 9.432], [1.39, 3.783, 8.986], [3.802, 5.15, 5.827], [4.358, 9.995, 9.733], [3.76, 1.715, 13.345], [8.996, 0.065, 7.134], [4.739, 5.422, 14.706], [3.773, 6.112, 10.682], [0.916, 9.347, 7.735], [0.655, 4.57, 13.052], [5.713, 2.563, 9.372], [6.213, 8.795, 11.208], [6.688, 1.162, 6.247], [2.152, 5.095, 13.581], [2.917, 7.122, 7.343], [7.46, 6.699, 12.057], [6.534, 3.132, 19.27], [3.909, 2.397, 19.752], [9.123, 10.0, 19.281], [6.664, 0.304, 23.915], [7.112, 3.235, 14.592], [9.597, 8.547, 17.056], [8.594, 6.081, 22.275], [8.831, 2.352, 19.344], [8.538, 6.825, 15.802], [9.858, 4.04, 21.534], [4.192, 6.085, 12.286], [0.117, 10.063, 18.025], [1.208, 5.391, 17.721], [2.289, 1.877, 15.939], [2.376, 1.73, 18.045], [5.412, 6.96, 19.151], [10.492, 2.385, 20.435], [5.192, 5.881, 22.784], [9.016, 7.552, 20.195], [5.445, 2.482, 21.095], [6.583, 8.575, 19.844], [3.504, 9.472, 22.743], [5.552, 10.216, 19.094], [10.227, 5.981, 20.947], [7.53, 7.659, 21.569], [6.957, 1.121, 18.32], [5.652, 3.539, 12.859], [10.322, 5.64, 18.993], [6.576, 4.882, 23.758], [1.432, 3.397, 19.149], [0.296, 7.582, 22.039], [5.424, 9.923, 22.724], [2.769, 8.554, 18.659], [0.901, 8.633, 19.374], [7.338, 2.747, 21.825], [6.073, 6.196, 20.924], [3.774, 10.239, 19.957], [1.303, 0.857, 19.703], [1.916, 2.544, 21.659], [4.796, 8.634, 18.086], [2.668, 0.616, 21.487], [5.99, 7.951, 22.895], [8.598, 2.317, 15.59], [8.699, 7.008, 13.769], [3.212, 5.222, 18.932], [6.309, 0.336, 21.107], [4.55, 4.168, 21.761], [7.005, 6.877, 17.885], [3.438, 6.612, 23.287], [2.734, 4.061, 20.668], [5.65, 2.005, 15.382], [5.65, 2.566, 17.362], [8.473, 9.338, 22.186], [9.817, 0.872, 21.63], [6.714, 4.069, 16.487], [8.829, 2.468, 23.864], [2.442, 7.16, 17.304], [1.765, 5.707, 21.252], [4.384, 1.358, 22.311], [0.148, 2.338, 15.555], [0.294, 6.628, 16.333], [8.106, 0.996, 22.745], [0.728, 3.985, 16.5], [10.105, 9.322, 20.981], [8.23, 4.123, 22.96], [0.299, 1.443, 17.439], [2.141, 10.087, 17.501], [6.937, 9.808, 15.835], [2.388, 7.74, 22.042], [1.383, 9.671, 21.791], [6.486, 6.065, 16.069], [3.811, 0.961, 15.163], [7.404, 5.236, 14.238], [4.371, 0.947, 17.428], [6.297, 7.686, 14.807], [8.238, 8.277, 18.55], [8.524, 9.114, 13.583], [7.562, 2.197, 19.044], [6.176, 9.018, 15.107], [3.994, 4.828, 17.884], [6.066, 5.447, 12.786], [4.909, 5.743, 17.485], [0.565, 4.321, 11.436], [1.634, 7.916, 15.552], [3.866, 3.58, 17.355], [8.15, 0.43, 14.807], [3.578, 7.582, 20.35], [5.798, 1.289, 11.677], [2.566, 9.841, 14.6], [9.656, 7.322, 16.422]]}, "structure_after_r2SCAN": {"cell_angstrom": [10.5, 10.5, 29.0], "elements": "Si O O Si Si Si Si O O Si Si O Si O O O O O O Si O O Si O O O O Si O Si O Si O O O O O O Si O O O Si O Si O Si Si O Si O Si Si O O Si O O O O O O O Si O Si O O O O O O O O O O Hf O O O O O O Hf Hf O Hf Hf Hf Hf O Hf O O Hf Hf Hf O O O O O O Hf Hf O O O O O O O Hf O O Hf O O O O O Hf O Hf O O O O O O O Hf O Hf O Hf Hf O O O Hf O Hf Hf O O O Mg O B B B Mg O O Mg O Mg O O O B", "tags": "111001111100101010001101100110101000101010111000011100101001101101110101111211211211111112111211211121221121112122111221211122121221121121112211111111111111111111", "positions_angstrom": [[3.321, 9.041, 13.763], [7.514, 1.885, 13.264], [4.086, 7.574, 10.14], [3.596, 3.694, 6.476], [5.059, 10.08, 8.295], [7.183, 1.742, 11.696], [3.246, 5.966, 13.772], [9.82, 0.364, 14.774], [8.04, 0.56, 11.044], [9.793, 9.656, 13.688], [6.963, 6.134, 8.063], [6.933, 4.547, 8.353], [9.281, 10.058, 10.884], [4.485, 0.013, 5.085], [9.81, 5.783, 13.265], [4.47, 0.942, 7.599], [3.606, 9.158, 12.185], [0.477, 1.61, 7.742], [4.698, 9.013, 7.148], [1.615, 8.083, 6.934], [2.158, 5.901, 10.293], [10.264, 5.813, 9.208], [4.222, 6.594, 6.428], [7.585, 3.132, 10.83], [4.72, 5.036, 10.111], [10.227, 4.294, 7.085], [6.672, 10.283, 8.462], [4.524, 8.944, 10.872], [4.587, 9.72, 14.579], [5.058, 1.201, 6.082], [0.044, 3.248, 13.693], [3.952, 9.093, 5.684], [10.098, 10.488, 9.576], [4.401, 7.62, 5.148], [2.312, 8.982, 5.725], [0.42, 6.954, 6.862], [-0.122, 8.229, 14.165], [8.428, 6.353, 7.36], [4.397, 3.511, 9.559], [5.656, 6.439, 7.171], [-0.243, 10.088, 12.177], [4.059, 3.789, 8.023], [4.456, 2.375, 12.18], [3.606, 2.87, 10.834], [7.144, 3.194, 9.246], [4.502, 2.638, 5.631], [7.608, 0.792, 7.563], [0.862, 3.185, 7.56], [8.03, 2.126, 8.434], [7.269, 7.792, 10.792], [2.844, 7.523, 14.196], [0.892, 4.944, 9.998], [9.959, 5.845, 7.601], [2.048, 3.235, 6.459], [8.685, 8.55, 10.67], [10.395, 0.1, 7.996], [6.92, 7.034, 9.405], [1.39, 3.783, 8.986], [3.802, 5.15, 5.827], [4.286, 10.011, 9.697], [3.456, 1.74, 13.263], [8.996, 0.065, 7.134], [4.419, 5.474, 14.712], [3.676, 6.136, 10.66], [0.916, 9.347, 7.735], [0.399, 4.631, 13.01], [5.675, 2.569, 9.363], [6.092, 8.841, 11.187], [6.688, 1.162, 6.247], [1.886, 5.161, 13.54], [2.917, 7.122, 7.343], [7.277, 6.732, 12.026], [5.878, 3.326, 19.23], [3.231, 2.582, 19.726], [8.52, 10.251, 19.19], [5.995, 0.549, 23.855], [6.726, 3.316, 14.589], [9.058, 8.721, 17.03], [7.924, 6.325, 22.214], [8.201, 2.615, 19.276], [8.104, 6.916, 15.804], [9.189, 4.285, 21.473], [3.979, 6.142, 12.281], [-0.469, 10.296, 17.95], [0.675, 5.544, 17.738], [1.818, 2.006, 15.868], [1.835, 1.926, 18.034], [4.787, 7.168, 19.064], [9.846, 2.629, 20.382], [4.522, 6.126, 22.724], [8.356, 7.8, 20.129], [4.772, 2.732, 21.045], [5.933, 8.801, 19.791], [2.835, 9.717, 22.682], [4.905, 10.449, 19.054], [9.552, 6.23, 20.883], [6.861, 7.904, 21.508], [6.362, 1.327, 18.287], [5.367, 3.58, 12.827], [9.735, 5.881, 18.926], [5.907, 5.127, 23.698], [0.828, 3.661, 19.091], [-0.373, 7.826, 21.978], [4.755, 10.168, 22.664], [2.153, 8.774, 18.643], [0.28, 8.884, 19.325], [6.668, 2.992, 21.765], [5.411, 6.431, 20.855], [3.112, 10.458, 19.89], [0.679, 1.105, 19.659], [1.246, 2.788, 21.599], [4.174, 8.86, 18.038], [1.999, 0.86, 21.427], [5.32, 8.196, 22.834], [8.194, 2.41, 15.579], [8.434, 7.047, 13.778], [2.756, 5.4, 18.946], [5.64, 0.581, 21.047], [3.88, 4.412, 21.701], [6.422, 7.126, 17.828], [2.768, 6.857, 23.226], [2.075, 4.319, 20.654], [5.186, 2.134, 15.347], [5.101, 2.769, 17.283], [7.803, 9.583, 22.126], [9.147, 1.117, 21.57], [6.306, 4.175, 16.456], [8.159, 2.712, 23.804], [1.979, 7.297, 17.343], [1.095, 5.951, 21.192], [3.715, 1.603, 22.251], [-0.261, 2.512, 15.519], [-0.155, 6.836, 16.349], [7.437, 1.241, 22.685], [0.258, 4.195, 16.418], [9.44, 9.57, 20.925], [7.561, 4.368, 22.899], [-0.209, 1.69, 17.414], [1.565, 10.292, 17.455], [6.58, 9.897, 15.833], [1.718, 7.984, 21.982], [0.713, 9.915, 21.73], [6.065, 6.179, 16.051], [3.349, 1.073, 15.128], [7.088, 5.31, 14.212], [3.839, 1.127, 17.378], [5.864, 7.79, 14.786], [7.618, 8.548, 18.467], [8.209, 9.168, 13.574], [6.932, 2.413, 19.009], [5.79, 9.117, 15.12], [3.48, 4.973, 17.869], [5.848, 5.48, 12.697], [4.446, 5.824, 17.454], [0.422, 4.372, 11.398], [1.277, 7.986, 15.529], [3.286, 3.738, 17.325], [7.796, 0.497, 14.8], [2.935, 7.813, 20.32], [5.598, 1.317, 11.665], [2.182, 9.923, 14.474], [9.182, 7.492, 16.442]]}, "run_times": ["melt and quench of 2 cells with the learned potential PET-MAD, 64 runs (162 atoms): 2,674 to 4,575 s each on 4 vCPUs (AMD EPYC, Intel Xeon).", "r²SCAN relaxation, 128 runs (162 atoms): 99 to 1,332 s each on 16 vCPUs (AMD EPYC, Intel Xeon).", "HSE06 single point, 4 runs (162 atoms): 365 to 832 s each on 16 vCPUs (AMD EPYC, Intel Xeon)."]}